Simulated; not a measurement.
{"formula": "C16H15ClN2OS", "space_group": "P-1", "property": "orbital make-up of the electronic states", "method": {"name": "r²SCAN+rVV10, with Löwdin's projections of the states", "program": "our DFT code", "known_error": "In our tests on 61 crystals, our DFT code and VASP agreed within 0.05 eV on a centre and 1 point on a share nine times in ten, but another choice of orbitals often changes a share by 10 to 60% of itself, and typically moves a centre by 0.1 eV, or by 0.3 for an early metal's d and 0.7 for a metal's p."}, "notes": ["Our DFT code projects the states on free atoms' orbitals, made orthogonal by Löwdin's method, and our own script averages over energy, so counts and shares are approximate.", "A shell's centre is the mean energy of the middle 80% of its filled states, over all its element's atoms, and its marks are the means around their 10% and 90% points. Its count includes its share of the bonds, so a formally empty shell has one too.", "Energies are from the valence-band top, and states are counted down to −12 eV. A shell may have gaps between its marks, so its centre is a mean and needn't be a level. Weight in a distant band can pull a mark far out, and the centre too.", "The shares of the highest filled and the lowest empty state are means over any states that are degenerate with them. Those within 0.3 eV can differ, since a flatter band nearby can outweigh that state.", "The rest of the states lies in shells that aren't named, such as most elements' outer s, or in no orbital, as between the atoms.", "The remaining notes are on the crystal's structure and ground state.", "In a crystal of molecules, the gap in r²SCAN+rVV10 was typically 35 to 45% narrower than by G₀W₀ in our tests."], "caution": "Some of these results are doubtful; see the notes after them.", "structure": {"cell": {"a": 8.015, "b": 8.974, "c": 10.453, "alpha": 93.72, "beta": 93.21, "gamma": 100.23}, "sites": [["C", "2i", 0.0118, 0.3002, 0.0123], ["C", "2i", 0.0499, 0.0658, 0.8309], ["C", "2i", 0.0719, 0.9414, 0.7347], ["C", "2i", 0.1104, 0.9156, 0.1315], ["C", "2i", 0.1191, 0.4052, 0.6635], ["C", "2i", 0.1245, 0.3765, 0.5316], ["C", "2i", 0.1305, 0.8001, 0.0414], ["C", "2i", 0.172, 0.2849, 0.9751], ["C", "2i", 0.1929, 0.1695, 0.8849], ["C", "2i", 0.2272, 0.528, 0.7282], ["C", "2i", 0.2397, 0.4726, 0.4661], ["C", "2i", 0.3299, 0.0205, 0.3006], ["C", "2i", 0.3408, 0.6249, 0.6611], ["C", "2i", 0.3489, 0.5959, 0.5289], ["C", "2i", 0.3668, 0.1569, 0.8444], ["C", "2i", 0.4568, 0.7523, 0.7352], ["H", "2i", -0.0014, 0.3904, 0.0828], ["H", "2i", 0.0425, 0.145, 0.281], ["H", "2i", 0.0281, 0.331, 0.7142], ["H", "2i", 0.0393, 0.2813, 0.4807], ["H", "2i", 0.1033, 0.9863, 0.6423], ["H", "2i", 0.1758, 0.8862, 0.7673], ["H", "2i", 0.2263, 0.5501, 0.8311], ["H", "2i", 0.2569, 0.79, 0.0141], ["H", "2i", 0.2837, 0.3637, 0.0162], ["H", "2i", 0.3216, 0.0953, 0.1243], ["H", "2i", 0.3704, 0.151, 0.7397], ["H", "2i", 0.4058, 0.0533, 0.876], ["H", "2i", 0.4397, 0.665, 0.4745], ["H", "2i", 0.461, 0.2535, 0.8851], ["H", "2i", 0.4764, 0.8751, 0.5741], ["O", "2i", 0.4857, 0.7545, 0.8522], ["N", "2i", 0.2596, 0.0189, 0.1818], ["N", "2i", 0.4691, 0.1334, 0.3365], ["S", "2i", 0.2586, 0.8986, 0.4084], ["Cl", "2i", 0.248, 0.4396, 0.3014]], "relaxed_in": "r²SCAN+rVV10", "starting_structure": "a measured one from the Crystallography Open Database"}, "values": {"filled_shells": {"C 2p": {"electrons_per_atom": 2.7, "centre_eV": -4.88, "lower_mark_eV": -9.2, "upper_mark_eV": -1.1}, "H 1s": {"electrons_per_atom": 0.6, "centre_eV": -5.62, "lower_mark_eV": -9.8, "upper_mark_eV": -3.1}, "O 2p": {"electrons_per_atom": 4.6, "centre_eV": -3.8, "lower_mark_eV": -7.2, "upper_mark_eV": -1.5}, "N 2p": {"electrons_per_atom": 3.6, "centre_eV": -6.13, "lower_mark_eV": -10.4, "upper_mark_eV": -1.3}, "S 3p": {"electrons_per_atom": 4.4, "centre_eV": -1.19, "lower_mark_eV": -4.7, "upper_mark_eV": 0.0}, "Cl 3p": {"electrons_per_atom": 5.1, "centre_eV": -3.41, "lower_mark_eV": -6.6, "upper_mark_eV": -1.5}}, "shares_within_0.3_eV_of_the_valence_band_top_percent": {"S 3p": 70, "C 2p": 20, "N 2p": 5, "O 2p": 2, "H 1s": 1, "the rest": 2}, "shares_within_0.3_eV_of_the_conduction_band_bottom_percent": {"C 2p": 70, "O 2p": 14, "N 2p": 6, "S 3p": 5, "H 1s": 1, "the rest": 4}, "shares_of_the_highest_filled_state_percent": {"S 3p": 81, "C 2p": 12, "N 2p": 3, "H 1s": 1, "O 2p": 1, "the rest": 2}, "shares_of_the_lowest_empty_state_percent": {"C 2p": 70, "O 2p": 14, "N 2p": 6, "S 3p": 4, "H 1s": 1, "the rest": 5}}, "ground_state": {"method": "r²SCAN+rVV10", "program": "our DFT code", "energy_above_hull_meV_per_atom": 199, "magnetic_order": "none"}, "notes_on_the_results": {"notes": ["What a shell has below the lowest energy that is counted, as in the 2s bands of N, O and F, is left out, so its count can be short. That limit may run through a band here, so the marks and centres of N 2p may depend on it.", "The remaining notes are on the crystal's structure and ground state.", "Its volume ends 6% smaller than in the measured structure from which it began. The calculation leaves out thermal and zero-point expansion."]}, "run_times": {"this_property": ["Our DFT code, r²SCAN+rVV10 single point with density of states (72 atoms, 36 k-points, 294-point k-mesh for the density of states): 5.9 min on 16 vCPUs (Intel Xeon)."]}}